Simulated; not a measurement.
{"formula": "CsYZnSe3", "space_group": "Cmcm", "property": "relaxed structure and ground state", "method": {"name": "PBE", "program": "VASP 6.6.1", "in_general": "The crystal is relaxed with density functional theory in VASP, a plane-wave PAW code, using PBE, a GGA functional, with spin. DFT starts from a learned potential's guess (PET-MAD or PET-OMat) where that lies near the starting structure, and from the starting structure too where the guess goes far. A few collinear magnetic orders are tried wherever a moment survives, and the relaxation keeps the starting symmetry unless such an order lowers it. All this is at 0 K, for perfectly ordered crystals, without zero-point energy, spin–orbit coupling, a Hubbard U or long-range dispersion forces. VASP gives the energies, forces and stresses, and our own optimiser moves the atoms and the cell, with the stress corrected for the finite cutoff."}, "values": {"volume_Å3_per_atom": 31.29, "density_g_per_cm3": 4.64, "formation_energy_eV_per_atom": -1.439, "band_gap_eV": 2.13, "least_direct_gap_eV": 2.13, "magnetic_order": "none"}, "structure": {"cell": {"a": 4.185, "b": 16.277, "c": 11.022}, "sites": [["Cs", "4c", 0, 0.256, 0.25], ["Y", "4a", 0, 0, 0], ["Zn", "4c", 0, 0.5367, 0.25], ["Se", "4c", 0, 0.944, 0.25], ["Se", "8f", 0, 0.3849, 0.56]], "relaxed_in": "PBE", "starting_structure": "a measured one from the Crystallography Open Database", "before_relaxation": {"space_group": "Cmcm", "cell": {"a": 4.141, "b": 15.814, "c": 10.928}, "sites": [["Cs", "4c", 0, 0.259, 0.25], ["Y", "4a", 0, 0, 0], ["Zn", "4c", 0, 0.5406, 0.25], ["Se", "4c", 0, 0.9456, 0.25], ["Se", "8f", 0, 0.3813, 0.5578]]}}, "measured": ["Measured at 153 K: a = 4.141 Å, b = 15.814 Å and c = 10.928 Å (Mitchell et al., Inorganic Chemistry, 2002; COD 4317677). The relaxed volume is 4.9% larger. In the measured cell, the relaxed fractional coordinates put every atom within 0.07 Å of its measured place."], "notes_on_the_results": {"notes": ["Relaxed CsYZnSe₃: space group Cmcm, 12 atoms in the primitive cell, 31.29 Å³ per atom, 4.64 g/cm³", "Neighbours: Cs has 8 Se (2 at 3.71, 4 at 3.75 and 2 at 4.01 Å). Y has 6 Se (4 at 2.89 and 2 at 2.90 Å) [YSe₆ octahedron]. Zn has 4 Se (2 at 2.45 and 2 at 2.58 Å) [ZnSe₄ tetrahedron, angles 108 to 117°]. Se1 has 2 Zn at 2.58 Å (108° apart), 2 Y at 2.90 Å and 2 Cs at 3.71 Å. Se2 has 1 Zn at 2.45 Å, 2 Y at 2.89 Å and 3 Cs (2 at 3.75 and 1 at 4.01 Å). The shortest Y–Zn distance is 3.51 Å.", "Formation energy: −1.439 eV per atom, from bcc Cs (space group Im-3m), hcp Y (space group P6_3/mmc), hcp Zn (space group P6_3/mmc) and trigonal Se (space group P3_121).", "Magnetism: no moments survive from a start with parallel spins.", "Band gap (PBE): 2.13 eV, direct, at Γ."]}, "run_times": {"this_calculation": ["VASP, PBE single point, 2 runs (12 atoms): 76 s (81 k-points) and 3.1 min (20 k-points, spin-polarised, light settings) on 16 vCPUs (Intel Xeon).", "The learned potential PET-OMat, finite-difference Hessian to precondition DFT's relaxation (12 atoms): 13 s on 4 vCPUs (AMD EPYC).", "VASP, PBE relaxation (12 atoms, 20 k-points, 3 steps): 3.0 min on 16 vCPUs (AMD EPYC).", "VASP, PBE single point with band energies (12 atoms, 24 k-points, bands at 53 k-points): 2.1 min on 16 vCPUs (AMD EPYC).", "Together these used 2.5 vCPU-hours."]}}